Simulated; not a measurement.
{"formula": "CuGeAsSe", "space_group": "R3m", "property": "surface energy and work function", "of": {"face": "(1 0 -1 1)", "terminations": ["half a plane of Se, with Cu at 1.24 Å beneath it as cut", "half a plane of Se, with Ge at 0.41 Å beneath it as cut"]}, "method": {"name": "r²SCAN on a slab", "program": "dft", "known_error": "In our r²SCAN tests, work functions were 0.2 eV too low on average and up to 0.7 (37 faces of 16 crystals), and five elements' mean surface energies within 21% of measurement; compounds' are untested."}, "notes": ["The surface stress is rough: in our test on one face of a metal, it went from 0.8 to 1.9 N/m with the mesh and the thickness.", "The cut leaves half of one plane on each side, and a face that ends in a whole plane can have very different values.", "The cut breaks 5.8 Cu–Se (2.38 Å), 3.9 Ge–As (2.51 Å) and 1.9 Ge–Se (2.37 Å) bonds per nm², for the two new faces together.", "The slab's two sides differ, so its energy and stress are their means, and any pair of numbers is in the order of the terminations.", "The slab is bare and stoichiometric. A learned potential (PET-OMat) chose its cut and starting positions, from which r²SCAN relaxed it, with its middle held. A reconstruction may have been missed, and no other thickness was tried.", "The remaining notes are on the crystal's structure and ground state.", "r²SCAN puts Cu's and Ag's filled d levels too high, so such a compound's gap is typically 0.6 to 1.1 eV too narrow, and can close."], "caution": "Some of these results are doubtful; see the notes after them.", "values": {"mean_surface_energy_J_per_m2": 0.71, "work_function_eV": [5.32, 4.62], "mean_tensile_surface_stress_averaged_over_directions_N_per_m": 1.8, "outer_atoms_move_out_from_slab_middle_A": [{"Se": -0.26}, {"Se": 0.43}]}, "structure": {"cell": {"a": 3.948, "c": 19.324}, "sites": [["Cu", "3a", 0, 0, 0], ["Ge", "3a", 0, 0, 0.4908], ["As", "3a", 0, 0, 0.8779], ["Se", "3a", 0, 0, 0.3682]], "relaxed_in": "r²SCAN", "starting_structure": "a calculated one from the Alexandria database", "slab": {"atoms": 40, "thickness_A": 16.8, "surface_cell": {"a": 6.83, "b": 7.9, "gamma": 73.2}}}, "ground_state": {"method": "r²SCAN", "program": "dft", "energy_above_hull_meV_per_atom": 0, "magnetic_order": "none"}, "notes_on_the_results": {"notes": ["Relaxing forms new Cu–Cu bonds of 2.50 Å.", "It moves Se atoms by up to 1.2 Å, so the values are of a face that has rearranged, and may no longer end as it was cut.", "Another cut of this face gives 0.76 J/m², as the mean of its two sides.", "Another cut of this face gives 0.7 J/m², as the mean of its two sides."]}, "run_times": {"this_property": ["The learned potential PET-OMat, first guess at the structure, which DFT may not use (4 atoms): 9 s on 4 vCPUs (Intel Xeon).", "The learned potential PET-OMat, screening and relaxations of candidate slabs, 3 runs (at most 112 atoms): from 36 s (1 face) to 3.1 min (12 faces) on 16 vCPUs, summing to 4.4 min.", "r²SCAN relaxation in a fixed cell (8 atoms, 100 k-points, cell with vacuum, 4 steps): 12 s on 4 vCPUs (AMD EPYC 9R45).", "r²SCAN single point, 2 runs: 19 s (8 atoms, 196 k-points, cell with vacuum) and 59 s (4 atoms, 2,156 k-points) on 4 vCPUs (Intel Xeon).", "r²SCAN relaxation in a fixed cell, 4 runs (cell with vacuum): from 48 s (20 atoms, 60 k-points, 6 steps) to 5.6 min (40 atoms, 30 k-points, 6 steps) on 16 vCPUs, summing to 11 min.", "r²SCAN single point, 5 runs: from 85 s (20 atoms, 112 k-points, cell with vacuum) to 2.6 min (40 atoms, 56 k-points, cell with vacuum) on 16 vCPUs (Intel Xeon), summing to 9.7 min.", "r²SCAN single point, 2 runs (4 atoms): 2.4 min (2,240 k-points) and 2.6 min (2,352 k-points) on 4 vCPUs (Intel Xeon).", "Together these used 7.2 vCPU-hours.", "These runs were for 5 cuts of its faces together."]}}